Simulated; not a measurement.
{"formula": "MgBe13", "space_group": "Fm-3c", "property": "Bader charges", "method": {"name": "r²SCAN, with Bader's analysis of the density", "program": "our DFT code", "known_error": "In our tests on over 100 crystals, our DFT code's and VASP's mean charges of an element differed by 0.01 e in the median, and by about 0.3 e at most, in perchlorates, where our DFT code's match a calculation with all the electrons."}, "notes": ["Sites are numbered by element in the order of the structure's list, and are given only where an element's atoms differ by 0.05 e or more.", "A Bader charge is not an oxidation state: in a salt it's usually smaller, and in an alloy it also counts how the atoms share the space.", "Our own script averages the atoms' charges, and gives any maximum of the density on a bond between two like atoms of a non-metal or metalloid to those atoms.", "Electrons between the atoms, as in an electride, count as an atom's unless the density has a maximum there."], "values": {"mean_charges_e": {"Mg": 1.67, "Be": -0.13}, "charges_of_unlike_sites_e": {"Be1": -4.87, "Be2": 0.27}, "mean_basin_volumes_Å3": {"Mg": 6.0, "Be": 9.4}}, "structure": {"cell": {"a": 10.084}, "sites": [["Mg", "8a", 0.25, 0.25, 0.25], ["Be", "8b", 0, 0, 0], ["Be", "96i", 0, 0.1126, 0.1777]], "relaxed_in": "r²SCAN", "starting_structure": "a calculated one from the Materials Project"}, "ground_state": {"method": "r²SCAN", "program": "our DFT code", "energy_above_hull_meV_per_atom": 0, "magnetic_order": "none"}, "run_times": {"this_property": ["Our DFT code, r²SCAN single point with Bader charges (28 atoms, 7×7×7 k-mesh): 5.6 min on 4 vCPUs (AMD EPYC)."]}}